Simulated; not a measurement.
{"formula": "BaMo2O5(SeO3)2", "space_group": "Cmc2_1", "property": "spin–orbit splittings at the band edges", "method": {"name": "r²SCAN with spin–orbit coupling", "program": "dft", "known_error": "In our tests on 11 semiconductors with no atom heavier than tellurium, r²SCAN's split-off energies were typically 5% under the measured ones (in Carrier and Wei, arXiv:cond-mat/0403409), while its gaps are usually too narrow, and its spin splittings have had only one test against measurement (Sakano et al., arXiv:1205.3005)."}, "notes": ["The bands, and so the gap, were made self-consistent with spin–orbit coupling, with no atom moved.", "Coordinates of k are in the reciprocal axes of the conventional cell.", "The remaining notes are on the crystal's structure and ground state.", "The gap in r²SCAN is typically 20 to 30% too narrow, by our tests."], "values": {"r²SCAN_gap_without_the_coupling_eV": 2.8, "r²SCAN_gap_with_the_coupling_eV": 2.8, "valence_top_at": "Γ", "conduction_bottom_at": "zone-boundary point k = (1, 0, 0)", "valence_spin_splitting_meV": 0, "valence_spin_splitting_coefficient_α_eV_Å": "under 0.05", "conduction_spin_splitting_meV": 0, "conduction_spin_splitting_coefficient_α_eV_Å": "under 0.05"}, "structure": {"cell": {"a": 15.847, "b": 7.99, "c": 7.847}, "sites": [["Ba", "4a", 0, 0.2281, 0], ["Mo", "8b", 0.1082, 0.2661, 0.4886], ["Se", "8b", 0.2087, 0.0849, 0.1384], ["O", "4a", 0, 0.184, 0.4106], ["O", "8b", 0.0897, 0.2422, 0.7026], ["O", "8b", 0.0915, 0.4757, 0.4582], ["O", "8b", 0.1409, 0.2263, 0.2258], ["O", "8b", 0.1424, 0.0066, 0.9886], ["O", "8b", 0.2354, 0.2784, 0.5095]], "relaxed_in": "r²SCAN", "starting_structure": "a calculated one from the Materials Project"}, "ground_state": {"method": "r²SCAN", "program": "dft", "energy_above_hull_meV_per_atom": 0, "magnetic_order": "none"}, "notes_on_the_results": {"notes": ["Without the coupling, neither edge is a threefold level that lies clear of the other bands, so no split-off energy is given.", "Spins at the valence edge: the band's two branches lie within 1 meV of each other. Near Γ they have no splitting that is linear in k, or one with a coefficient under 0.05 eV Å. The fit gives about 0.012, which is too small to be resolved here.", "Spins at the conduction edge: the band's two branches lie within 1 meV of each other. Near the zone-boundary point k = (1, 0, 0) they have no splitting that is linear in k, or one with a coefficient under 0.05 eV Å. The fit gives about 0.048, which is too small to be resolved here."]}, "run_times": {"this_property": ["r²SCAN+SOC single point with band energies (32 atoms, 16 k-points, with a search for the band edges over many further k-points): 2.3 min on 16 vCPUs (AMD EPYC)."]}}